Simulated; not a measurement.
{"material": "amorphous Ti₆₃Al₂₀La₁₇ oxide", "family": "optical oxide films and glasses", "design": {"base": "Ti", "second": "La", "second_percent": 17, "third": "Al", "third_percent": 20, "fourth": null, "fourth_percent": 0}, "nominal_atomic_percent": {"Al": 7.1, "La": 6.04, "O": 64.48, "Ti": 22.38}, "method": "One cell of this glass, which learned potentials quenched from the melt and DFT then relaxed. One cell's values scatter about the glass's. Springs kept the hot anions from pairing. So fast a quench leaves more disorder than a real glass has, and the composition may really crystallise or unmix. VASP then calculated the cells in r²SCAN+rVV10 at one k-point, without spin. A learned potential proposes how the ions follow a strain or a field, and directions in which it slides are pinned. That can leave one cell's modulus a fifth too high. The moduli are Voigt's averages, an upper bound. Neighbours are counted within 1.32 times the cation's usual distance to its three nearest anions, and their means are over the cations. The mean bond length averages each kind of bond's median. The formation energy is from the elements' crystals and molecules, with no correction. The electrons' responses are plain r²SCAN's. The spectrum is of independent electrons on a finer mesh, with the empty bands raised by HSE06's shift. Tauc's line is fitted where α is 30,000 to 200,000 per cm, and no gap is given where it ends well below the cells' lowest transitions. The index is at 633 nm, from ε∞ in a finite field, with that spectrum's dispersion.", "check_against_measurements": {"summary": "Against measurements on dense films and bulk glasses of oxides and oxynitrides, this method's mean error, and its root-mean-square error in a change, were: density 1% low and 5% (45 cases); Young's modulus 18% low and 21% (29 cases); index 1% high and 3% (34 cases); dielectric constant κ 3% low and 37% (76 cases); Tauc gap 13% low and 23% (31 cases, and 1 with no value). Over amorphous materials of all sorts, they were 1% high and 2% for 50 bond lengths, and 1% high and 13% for 53 coordination numbers. No formation energy or thermal conductivity was compared.", "properties": {"density": {"bar": "met", "least_change_taken_as_resolved": "12%"}, "Young's modulus": {"bar": "missed, with an error in a change of 21% (23% among films), against a bar of 11% and 64% for predicting no change", "least_change_taken_as_resolved": "26%"}, "refractive index": {"bar": "missed, with an error in a change of 4.1% among films, against a bar of 3.5% and 19% for predicting no change", "least_change_taken_as_resolved": "7%"}, "dielectric constant κ": {"bar": "missed, with an error in a change of 37% (45% among films), against a bar of 15% and 90% for predicting no change", "least_change_taken_as_resolved": "57%"}, "Tauc gap": {"bar": "missed, with an error in a change of 23%, against a bar of 9% and 39% for predicting no change", "least_change_taken_as_resolved": "26%"}, "mean bond length": {"bar": "missed, with an error in a change of 2.7% among films, against a bar of 2% and 22% for predicting no change", "least_change_taken_as_resolved": "4%"}, "mean coordination number": {"bar": "missed, with an error in a change of 13% (15% among films), against a bar of 10% and 69% for predicting no change", "least_change_taken_as_resolved": "17%"}}}, "atoms_in_the_cell": {"Al": 8, "La": 6, "O": 65, "Ti": 22}, "density_g_per_cm3": 4.334, "youngs_modulus_gpa": 129.009, "mean_coordination": 5.667, "mean_bond_length_angstrom": 2.053, "formation_energy_ev_per_atom": -3.392, "bulk_modulus_gpa": 118.777, "shear_modulus_gpa": 48.905, "failures": [], "structure_from_the_learned_potential": {"cubic_cell_side_angstrom": 10.674, "positions_angstrom": {"Al": [[2.53, 7.586, 1.163], [2.269, 9.945, 6.444], [2.2, 6.995, 7.586], [8.022, 6.352, 9.368], [5.728, 7.274, 0.846], [8.581, 10.091, 8.694], [9.262, 1.101, 0.558], [0.108, 6.127, 9.897]], "La": [[7.258, 4.703, 3.544], [0.859, 9.474, 9.334], [5.845, 5.021, 7.054], [4.099, 1.762, 8.792], [9.293, 7.202, 6.401], [5.151, 8.445, 8.509]], "O": [[6.212, 8.914, 1.154], [6.969, 9.839, 9.307], [1.804, 2.896, 8.878], [8.716, 1.913, 5.224], [7.52, 10.076, 3.524], [5.289, 4.418, 0.849], [8.565, 0.606, 7.354], [1.741, 5.265, 7.392], [6.098, 1.805, 10.16], [2.989, 6.165, 4.885], [6.154, 3.121, 5.44], [2.953, 7.616, 2.842], [0.454, 1.345, 4.69], [6.366, 6.765, 10.019], [8.023, 3.469, 1.326], [2.351, 9.232, 0.622], [5.487, 0.656, 4.496], [9.993, 3.241, 3.226], [1.23, 3.822, 5.175], [9.012, 2.332, 9.809], [7.901, 7.385, 4.351], [5.19, 8.442, 3.866], [0.101, 4.418, 10.59], [7.73, 4.593, 9.653], [9.225, 5.567, 2.256], [9.647, 9.698, 5.183], [2.13, 0.654, 2.452], [9.676, 5.563, 8.489], [0.864, 5.96, 3.445], [5.91, 2.71, 2.675], [8.951, 4.793, 5.277], [7.739, 3.393, 7.504], [0.825, 0.03, 7.088], [0.207, 8.361, 3.244], [4.027, 7.029, 0.375], [3.533, 0.489, 6.193], [2.78, 8.79, 7.704], [2.674, 4.684, 10.484], [2.741, 9.144, 4.934], [3.466, 2.383, 0.691], [9.483, 8.756, 8.068], [3.703, 2.779, 4.01], [10.422, 3.067, 7.107], [5.142, 3.99, 9.09], [3.552, 3.157, 6.761], [3.779, 5.06, 2.751], [3.943, 6.349, 8.272], [7.565, 0.744, 1.257], [1.951, 0.883, 10.279], [9.57, 10.474, 10.114], [4.951, 0.381, 1.81], [4.468, 10.376, 10.052], [9.297, 6.922, 10.594], [0.936, 6.883, 0.858], [9.971, 0.408, 2.316], [5.608, 5.777, 4.858], [5.739, 1.338, 7.194], [1.2, 7.184, 9.026], [7.341, 6.714, 7.692], [6.122, 6.588, 2.406], [8.714, 8.422, 2.055], [1.823, 3.407, 2.368], [5.512, 9.066, 6.397], [0.062, 2.199, 0.989], [1.081, 7.483, 6.089]], "Ti": [[6.979, 8.28, 3.172], [6.332, 0.907, 2.774], [3.051, 0.224, 0.899], [6.576, 3.493, 10.58], [1.668, 7.614, 4.323], [4.635, 9.768, 5.102], [7.301, 1.93, 6.575], [2.065, 4.72, 3.774], [10.032, 7.104, 1.844], [6.196, 10.539, 0.15], [9.204, 3.651, 8.645], [9.433, 9.672, 3.284], [9.732, 3.899, 1.48], [10.022, 0.529, 6.049], [4.133, 3.308, 2.187], [4.174, 5.359, 9.97], [4.5, 2.121, 5.486], [9.977, 3.369, 5.165], [1.656, 2.995, 0.003], [4.441, 6.593, 3.744], [0.751, 1.713, 2.898], [1.682, 3.617, 7.081]]}}, "structure_relaxed_by_dft": {"cubic_cell_side_angstrom": 10.639, "positions_angstrom": {"Al": [[2.511, 7.542, 1.155], [2.265, 9.909, 6.419], [2.2, 6.97, 7.556], [8.005, 6.343, 9.306], [5.705, 7.249, 0.829], [8.558, 10.051, 8.675], [9.241, 1.077, 0.582], [0.117, 6.103, 9.856]], "La": [[7.222, 4.688, 3.512], [0.858, 9.437, 9.302], [5.812, 4.986, 7.018], [4.085, 1.753, 8.767], [9.247, 7.174, 6.35], [5.142, 8.411, 8.469]], "O": [[6.196, 8.882, 1.153], [6.943, 9.81, 9.274], [1.794, 2.871, 8.836], [8.687, 1.898, 5.208], [7.492, 10.052, 3.532], [5.267, 4.424, 0.852], [8.54, 0.608, 7.346], [1.707, 5.25, 7.366], [6.078, 1.787, 10.144], [2.984, 6.143, 4.884], [6.153, 3.118, 5.413], [2.932, 7.585, 2.832], [0.449, 1.309, 4.68], [6.347, 6.741, 9.968], [7.972, 3.424, 1.361], [2.323, 9.192, 0.635], [5.455, 0.671, 4.475], [9.984, 3.24, 3.211], [1.226, 3.775, 5.158], [8.979, 2.305, 9.807], [7.907, 7.368, 4.294], [5.176, 8.425, 3.843], [0.064, 4.382, 10.506], [7.749, 4.591, 9.678], [9.182, 5.545, 2.223], [9.608, 9.635, 5.18], [2.153, 0.66, 2.456], [9.633, 5.58, 8.446], [0.852, 5.928, 3.485], [5.862, 2.705, 2.647], [8.903, 4.777, 5.254], [7.715, 3.381, 7.524], [0.824, 0.02, 7.077], [0.2, 8.329, 3.205], [4.007, 7.013, 0.353], [3.506, 0.508, 6.162], [2.79, 8.762, 7.675], [2.656, 4.654, 10.455], [2.735, 9.115, 4.909], [3.469, 2.357, 0.657], [9.44, 8.703, 8.049], [3.683, 2.813, 4.01], [10.379, 3.061, 7.089], [5.143, 3.976, 9.079], [3.554, 3.178, 6.745], [3.749, 5.065, 2.733], [3.925, 6.31, 8.221], [7.549, 0.724, 1.266], [1.936, 0.877, 10.252], [9.546, 10.425, 10.092], [4.93, 0.37, 1.81], [4.443, 10.328, 10.018], [9.268, 6.921, 10.552], [0.932, 6.815, 0.868], [9.952, 0.412, 2.309], [5.594, 5.782, 4.843], [5.712, 1.355, 7.161], [1.238, 7.152, 9.022], [7.298, 6.682, 7.642], [6.093, 6.57, 2.389], [8.679, 8.442, 2.013], [1.846, 3.392, 2.341], [5.508, 9.066, 6.369], [0.075, 2.188, 0.993], [1.082, 7.476, 6.076]], "Ti": [[6.958, 8.27, 3.133], [6.311, 0.915, 2.765], [3.055, 0.205, 0.9], [6.546, 3.485, 10.554], [1.646, 7.588, 4.299], [4.614, 9.747, 5.069], [7.29, 1.931, 6.567], [2.075, 4.705, 3.789], [9.965, 7.098, 1.794], [6.178, 10.513, 0.146], [9.193, 3.647, 8.665], [9.403, 9.641, 3.284], [9.68, 3.879, 1.462], [9.992, 0.511, 6.036], [4.087, 3.316, 2.169], [4.144, 5.342, 9.926], [4.486, 2.127, 5.471], [9.938, 3.357, 5.157], [1.654, 2.947, 0.006], [4.432, 6.593, 3.731], [0.764, 1.705, 2.894], [1.674, 3.599, 7.06]]}}, "run_times": ["melt and quench on the learned potential PET-MAD-S 1.6 (with VASP's single points, to correct its pressure), 6 runs (96 to 104 atoms): 6,182 to 9,542 s each on 4 vCPUs (AMD EPYC).", "r²SCAN+rVV10 relaxation in VASP, 6 runs (96 to 104 atoms): 351 to 3,148 s each on 16 vCPUs (AMD EPYC, Intel Xeon).", "r²SCAN response to a field in VASP, 4 runs (96 to 104 atoms): 1,305 to 3,093 s each on 16 vCPUs (AMD EPYC, Intel Xeon).", "r²SCAN+rVV10 force constants in VASP, 4 runs (96 to 104 atoms): 618 to 1,319 s each on 16 vCPUs (AMD EPYC, Intel Xeon).", "r²SCAN+rVV10 elastic constants in VASP, 5 runs (96 to 104 atoms): 961 to 2,572 s each on 16 vCPUs (AMD EPYC, Intel Xeon).", "HSE06 levels in VASP, 4 runs (96 to 104 atoms): 373 to 518 s each on 16 vCPUs (AMD EPYC, Intel Xeon).", "r²SCAN optical spectrum in VASP, 4 runs (96 to 104 atoms): 885 to 1,397 s each on 16 vCPUs (AMD EPYC, Intel Xeon).", "r²SCAN+rVV10 elastic constants in VASP, with no result: 2,228 s on 16 vCPUs (AMD EPYC)."]}